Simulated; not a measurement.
{"formula": "LaIrPtIn5", "space_group": "Imm2", "property": "optical response and colour of a metal", "method": {"name": "r²SCAN", "program": "dft", "known_error": "In our tests on 21 metals, its reflectance near 633 nm missed the measured one by 4 percentage points in the median, but by 19 to 28 in copper, TiN and AuAl₂, and in an earlier test by 38 in VN."}, "notes": ["The spectrum is that of independent particles, without local fields or spin–orbit coupling. The free electrons' damping isn't calculated, but taken as 0.1 eV. The transitions between bands are smeared by 0.1 eV, and their lifetimes, which would smooth peaks and dips, are left out.", "A reflectance is a flat surface's at normal incidence, and the colour is that of its mirror reflection in daylight. They and ε are means over polarisations. The film is free-standing and has that mean ε, and the sunlight is AM1.5G. The sphere is far smaller than the wavelength, and a value for a range is a mean over photon energy.", "r²SCAN misplaces the f levels of La, so the transitions from or to them are unreliable.", "The lowest plasmon is taken as the first energy at which ε₁ rises through zero with an ε₂ under 2, or under 5 if that zero is sharp. The strongest peak of energy loss can lie far higher. Over 8 eV ε₁ often grazes zero, so the plasmon can be many eV wide, and another zero could have counted. Its energy hasn't been tested against measurement."], "structure": {"cell": {"a": 4.303, "b": 8.208, "c": 10.336}, "sites": [["La", "2a", 0, 0, 0], ["Ir", "2b", 0, 0.5, 0.2676], ["Pt", "2b", 0, 0.5, 0.7523], ["In", "2b", 0, 0.5, 0.0106], ["In", "4d", 0, 0.1895, 0.6665], ["In", "4d", 0, 0.1922, 0.3566]], "relaxed_in": "r²SCAN", "starting_structure": "a calculated one from the Open Quantum Materials Database"}, "values": {"unscreened_plasma_energy_of_free_electrons_eV": 4.39, "least_unscreened_plasma_energy_over_polarisations_eV": 3.87, "polarisation_of_plasmon_and_onset": "along a", "lowest_plasmon_eV": 12.53, "interband_onset_eV": null, "reflectance_percent": {"450 nm": 53, "550 nm": 55, "633 nm": 57, "650 nm": 57}, "permittivity_at_633_nm": {"ε1": -2.0, "ε2": 21}, "interband_ε2": {"0.5 eV": 35, "0.75 eV": 41, "1 eV": 38, "1.25 eV": 34, "1.5 eV": 27, "2 eV": 20, "3 eV": 15, "5 eV": 7.6}, "plasmonic_quality_−ε1/ε2_at_633_nm": 0.1, "colour_CIELAB": {"L*": 79, "a*": 0, "b*": 1, "C*": 1}, "sunlight_absorbed_by_an_opaque_piece_percent": 40, "daylight_through_a_10_nm_film_percent": 22, "width_of_hyperbolic_range_eV": 0.0, "absorption_of_a_small_sphere_in_water_um2_per_um3": {"400 to 700 nm": 15, "700 to 1350 nm": 4.9}, "mean_interband_ε2_from_800_to_2500_nm": 36}, "ground_state": {"method": "r²SCAN", "program": "dft", "energy_above_hull_meV_per_atom": 45, "magnetic_order": "none"}, "notes_on_the_results": {"notes": ["The free electrons' plasma energy is 4.39 eV (4.6 along a, 3.9 along b and 4.6 along c). The plasmon is given for light polarised along a, where the crystal conducts best. That polarisation's ε₁ first rises through zero at 0.95 eV, but with an ε₂ of 35 that is too damped to count as a plasmon. The lowest zero that is sharp, or has little loss, is the plasmon at 12.53 eV.", "Up to 8 eV, the mean ε₂ of the transitions between bands has a local peak of 42 at 0.8 eV. For light polarised along a, the ε₂ of the transitions between bands is already over 1 at 0.3 eV, the lowest energy that is looked at, so no onset is given. A clear window, in which it stays under 1 just above the plasmon, is looked for only where the plasmon lies under 5 eV.", "At 633 nm, by axis, ε is −2.4 + 17i along a, 2.5 + 25i along b and −6.2 + 21i along c. Depending on the polarisation, it reflects 54% along a, 55% along b and 61% along c, a contrast of 7 points.", "The absorption of a small sphere of it in water has no strong, clear peak between 0.5 and 5 eV, but rises to 70 μm² per μm³ by 5 eV. The sphere's plasmon needs ε₁ near −3.5 and a small ε₂.", "From 0.55 eV to 1.29 eV, ε₁ is negative for one polarisation and positive for another, and that is the widest of several such stretches. But to count as hyperbolic it has to be larger in size than ε₂ in both, and no such range is 0.05 eV wide. Within that stretch it comes nearest at 0.71 eV, where ε is −11 + 41i along a, 12 + 47i along b and −13 + 50i along c."]}, "run_times": {"this_property": ["r²SCAN single point with independent-particle optics (8 atoms, 360 k-points, 131 bands, k·p interpolation between the k-points): 2.6 min on 4 vCPUs (AMD EPYC)."]}}